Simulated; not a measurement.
{"formula": "NH4Li2Be2F7", "space_group": "Pnma", "property": "elastic stiffness", "method": {"name": "r²SCAN, from the stresses under small strains with the atoms relaxed, at 0 K", "program": "dft", "known_error": "In our tests of r²SCAN on semiconductors and insulators without moments, the bulk modulus was typically 6% from the measured one (167 crystals), and the shear modulus 4%, mostly too high (57)."}, "notes": ["The remaining notes are on the crystal's structure and ground state.", "The gap in r²SCAN is typically 20 to 30% too narrow, by our tests."], "caution": "Some of these results are doubtful; see the notes after them.", "structure": {"cell": {"a": 10.065, "b": 11.957, "c": 4.85}, "sites": [["Li", "8d", 0.1561, -0.0004, 0.1857], ["Be", "8d", 0.093, 0.1328, 0.6829], ["N", "4c", 0.3522, 0.25, 0.2377], ["H", "4c", 0.2506, 0.25, 0.2533], ["H", "4c", 0.3939, 0.25, 0.4303], ["H", "8d", 0.1165, 0.6814, 0.6302], ["F", "4c", 0.1487, 0.25, 0.7839], ["F", "8d", 0.0544, 0.6247, 0.2395], ["F", "8d", 0.1092, 0.1263, 0.3692], ["F", "8d", 0.1754, 0.0382, 0.8194]], "relaxed_in": "r²SCAN", "starting_structure": "a measured one from the Crystallography Open Database"}, "values": {"bulk_modulus_GPa": null, "shear_modulus_GPa": null, "young_modulus_GPa": null, "poisson_ratio": null, "elastically_stable": null, "elastic_constants_GPa": null, "density_g_per_cm3": 2.08}, "ground_state": {"method": "r²SCAN", "program": "dft", "energy_above_hull_meV_per_atom": 0, "magnetic_order": "none"}, "notes_on_the_results": {"notes": ["A strain of about 1% moves atoms by up to 0.69 Å, and that cell ends about 4 meV per atom below the relaxed crystal. So the crystal is unstable, or only a small barrier keeps it from a lower structure, and there are no reliable elastic constants. Atoms of the site H3, counting that element's sites in the structure's order, move furthest, one of them roughly along [10−1], under the strain ε₁ = +1%, ε₄ = +1.5% (x along a and y in the plane of a and b).", "A linear fit to the stresses all the same gives, in GPa, C₁₁ = 54.5, C₁₂ = 20.0, C₁₃ = 17.2, C₂₂ = 43.7, C₂₃ = 16.5, C₃₃ = 48.1, C₄₄ = −6.3, C₅₅ = 14.9, C₆₆ = 9.9 (atoms relaxed under strains of about 1%, x along a and y in the plane of a and b). By those the crystal would be mechanically unstable, but such a fit can't show that it is. These numbers may be far off, and don't count as results.", "That fit includes the lower structure's stress, so its numbers aren't this crystal's."]}, "run_times": {"this_property": ["r²SCAN relaxation in a fixed cell for the elastic constants, 6 runs (64 atoms, 40 k-points): from 37 s (6 steps) to 73 s (9 steps) on 16 vCPUs (AMD EPYC), summing to 5.6 min."]}}